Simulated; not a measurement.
{"material": "amorphous La₂Hf₂O₇", "defect": "Ce in place of Hf", "method": "These results are calculated by density functional theory, in the hybrid HSE06 unless a key names another functional. The film is modelled by 6 periodic cells, with no surface, which were chosen from 8 for a low energy and a wide gap. First the learned potential PET-MAD-S 1.6 quenched them from the melt at about 80 K/ps, with springs to keep hot anions from pairing. r²SCAN then aged each by keeping whichever of over 100 local disturbances lowered it, and r²SCAN+rVV10 relaxed it to zero stress. Plain r²SCAN then relaxed its atoms once more. Each site is a random Hf atom of a cell. The film only relaxes about the defect, and isn't melted or annealed with it, so an impurity that was there during growth may be bonded otherwise. Our plane-wave PAW DFT code relaxed each charge at fixed volume and spin, first in r²SCAN (500 eV) from distorted starts and from the neighbouring charges' structures, and then in HSE06 (450 eV) from the best of those, at Γ. Spin–orbit coupling and zero-point motion are left out. Charged cells have Kumagai and Oba's correction, and vertical levels that of Gake et al., both in our own code, with the film's dielectric constants from perturbation theory in r²SCAN, at Γ in one to three of its cells.", "known_error": "In our tests, mostly on vacancies, H and main-group guests in oxides and nitrides, a site's thermodynamic level in HSE06 moved by 0.05 eV in VASP at the same structures (root mean square), by 0.2 in a cell four times as large, and by 0.2 with 60% more starts, which moved a mean of six sites by 0.1. Most hardly moved, and a few by 1 eV or more. Those starts moved HSE06's vertical levels by 0.4 eV, and formation energies in both HSE06 and r²SCAN by 0.2, apart from two sites in Si₃N₄. Where we compared them, HSE06's gaps of such cells lay from about 1.5 eV under measured ones (SiO₂ and AlN) to about 1 over (Nb₂O₅), so whether a level near an edge is in a real film's gap isn't settled.", "check_against_measurements": "In HSE06, eleven vertical levels in amorphous oxides were 0.9 eV from measured absorption, photoemission and detrapping energies (root mean square), which misses our bar of 0.6, though an absorption also has the attraction that these leave out. The error in a change was 1.2 eV, against 2.1 for predicting none. HSE06's thermodynamic levels in two silicate glasses failed against redox potentials in melts: under 80% of pairs were in order, and changes were worse than predicting none. A melt compensates each charge and these cells don't, and the errors follow the defect's charge, by about 1 eV for each unit.", "definitions": "A level is the Fermi level at which two relaxed charges are equal in energy, whatever barrier lies between them. A vertical level keeps the atoms of its first charge, and has no attraction between electron and hole. Each method's edges are its own highest filled and lowest empty levels of the same cell with nothing added. They can be tail states, and they and the film's own traps can lie on the miscoordinated atoms that a fast quench leaves. U is the level at which a charge gains an electron less that at which it loses one. It is given only at sites where every carrier is on or beside the defect, and the spin on the Ce changes in both steps with no bond between anions made or broken, so its mean needn't be the difference of the mean levels. A carrier counts as spread if under about half of it lies in a sphere of 15 atoms' volume. So small a cell can't hold a shallow, hydrogen-like state. A state with no unpaired electron is spin-restricted. Each method has its own state of each charge, which is the lowest that it found, except that one with a spread carrier has to be 0.7 eV lower to count, and one with a carrier trapped elsewhere 0.5 eV. Charges that weren't tried can be lower, as the film itself can trap further carriers. A bond is any contact within 0.45 Å of the covalent radii's sum that no third atom bridges at over 80°. Formation energies have the Fermi level at the method's own valence edge, and exchange atoms with fcc Ce and hcp Hf. They leave out what the glass itself gained, where undoing the defect shows a gain. If the Ce held all the change, its formal valence would be the charge plus 4. An atom's spin or share is that in its Voronoi cell.", "charges_tried": ["+1", "0", "−1"], "site": "4 of 6", "place_angstrom": [8.45, 10.87, 1.61], "bonds_of_the_Hf_that_was_there_in_r2scan": "O at 2.01, O at 2.02, O at 2.04, O at 2.04, O at 2.18, O at 2.33 Å", "the_host_cells_atoms_by_number_of_bonds_in_r2scan": {"Hf": {"5": 1, "6": 17, "7": 2}, "La": {"6": 4, "7": 8, "8": 8}, "O": {"3": 20, "4": 45, "5": 5}}, "structure_before_relaxing_made_from_the_r2scan_host": {"lattice_angstrom": [[12.115, -0.033, -0.214], [-0.045, 11.335, 0.431], [-0.214, 0.438, 11.78]], "positions_angstrom": {"Hf1": [11.78, 10.47, 8.44], "Hf2": [11.48, 3.93, 7.73], "Hf3": [9.58, 3.86, 5.01], "Hf4": [0.79, 9.04, 11.22], "Hf5": [2.85, 4.09, 6.02], "Hf6": [7.45, 6.61, 6.14], "Hf7": [3.9, 0.92, 6.34], "Hf8": [0.33, 4.53, 2.94], "Hf9": [9.49, 1.21, 7.01], "Hf10": [3.72, 2.42, 3.08], "Hf11": [0.78, 6.91, 5.06], "Hf12": [2.95, 10.09, 8.84], "Hf13": [5.0, 4.72, 8.55], "Hf14": [10.8, 7.06, 7.2], "Hf15": [3.25, 10.85, 0.73], "Hf16": [1.59, 2.28, 0.96], "Hf17": [5.7, 8.06, 9.37], "Hf18": [6.61, 2.56, 7.28], "Hf19": [7.06, 6.31, 0.39], "La20": [6.86, 10.0, 6.96], "La21": [9.32, 9.34, 10.6], "La22": [10.02, 10.01, 4.84], "La23": [6.19, 8.54, 3.3], "La24": [4.07, 7.78, 6.28], "La25": [6.25, 0.02, 9.93], "La26": [6.33, 4.81, 3.33], "La27": [10.46, 1.84, 10.33], "La28": [0.29, 1.5, 4.88], "La29": [9.88, 6.97, 2.95], "La30": [3.67, 7.39, 0.85], "La31": [7.24, 1.2, 3.9], "La32": [8.31, 4.99, 9.38], "La33": [9.49, 2.85, 1.51], "La34": [5.47, 3.1, 11.91], "La35": [1.91, 6.31, 9.0], "La36": [11.8, 10.57, 1.74], "La37": [2.81, 10.19, 4.06], "La38": [11.21, 5.88, 11.34], "La39": [2.29, 2.3, 9.07], "O40": [7.58, 1.0, 8.11], "O41": [5.24, 6.16, 1.79], "O42": [2.29, 2.12, 6.02], "O43": [8.21, 2.67, 5.99], "O44": [6.75, 4.71, 7.19], "O45": [4.05, 3.92, 4.35], "O46": [6.97, 4.8, 12.55], "O47": [9.63, 3.07, 8.34], "O48": [9.87, 9.27, 2.55], "O49": [8.52, 11.35, 6.06], "O50": [7.59, 1.73, 12.24], "O51": [6.16, 7.61, 7.41], "O52": [1.59, 9.38, 1.24], "O53": [10.88, 2.55, 6.19], "O54": [3.54, 2.99, 1.12], "O55": [4.48, 3.05, 7.15], "O56": [9.78, 11.3, 12.07], "O57": [3.11, 10.34, 6.75], "O58": [7.2, 10.55, 3.19], "O59": [10.81, 5.15, 6.13], "O60": [11.02, 7.76, 5.17], "O61": [11.36, 5.74, 8.77], "O62": [7.73, 6.93, 2.14], "O63": [3.67, 7.91, 8.76], "O64": [8.89, 6.51, 7.61], "O65": [11.16, 8.19, 11.64], "O66": [5.08, 9.94, 8.79], "O67": [8.05, 8.41, 5.41], "O68": [10.08, 0.16, 8.59], "O69": [0.92, 4.24, 1.02], "O70": [11.79, 10.57, 10.49], "O71": [5.17, 9.45, 5.15], "O72": [1.14, 8.99, 9.14], "O73": [6.03, 5.98, 9.76], "O74": [3.68, 5.57, 7.15], "O75": [4.15, 9.44, 2.09], "O76": [1.37, 4.11, 7.54], "O77": [9.55, 0.65, 2.72], "O78": [3.93, 0.82, 4.26], "O79": [6.22, 3.16, 9.29], "O80": [11.11, 11.31, 6.64], "O81": [1.38, 11.53, 8.6], "O82": [5.44, 8.06, 11.37], "O83": [8.5, 6.93, 11.04], "O84": [0.31, 10.76, 4.24], "O85": [9.7, 4.05, 11.02], "O86": [10.61, 5.0, 1.75], "O87": [2.54, 0.59, 1.94], "O88": [2.93, 9.93, 10.95], "O89": [0.16, 6.55, 3.17], "O90": [1.44, 4.99, 4.81], "O91": [0.82, 7.02, 7.06], "O92": [1.57, 7.12, 11.24], "O93": [8.52, 5.58, 4.7], "O94": [7.6, 9.7, 0.21], "O95": [7.38, 9.25, 9.27], "O96": [3.92, 0.7, 8.39], "O97": [11.09, 3.34, 3.69], "O98": [11.78, 1.6, 0.8], "O99": [5.69, 2.5, 2.6], "O100": [1.88, 1.43, 11.23], "O101": [4.89, 11.77, 0.14], "O102": [10.6, 8.78, 8.16], "O103": [5.83, 6.6, 4.84], "O104": [2.37, 7.94, 4.63], "O105": [1.59, 2.78, 3.08], "O106": [3.48, 4.38, 9.75], "O107": [12.21, 2.99, 9.39], "O108": [5.9, 1.05, 6.05], "O109": [8.31, 3.3, 3.45], "Ce110": [8.45, 10.87, 1.61]}}, "gap_in_hse06_ev": 5.4, "gap_in_r2scan_ev": 4.3, "levels": [{"charges": "+1/0", "above_valence_edge_in_hse06_ev": 0.78, "below_conduction_edge_in_hse06_ev": 4.62, "above_valence_edge_in_r2scan_ev": 0.21, "notes_on_hse06": ["Here the spin changes on the atoms beside the Ce, and hardly on the Ce itself."]}, {"charges": "0/−1", "above_valence_edge_in_hse06_ev": 3.71, "below_conduction_edge_in_hse06_ev": 1.69, "above_valence_edge_in_r2scan_ev": 3.27}], "vertical_levels": [{"from_charge": "+1", "to_charge": "0", "above_valence_edge_in_hse06_ev": 2.39, "below_conduction_edge_in_hse06_ev": 3.01}, {"from_charge": "0", "to_charge": "+1", "above_valence_edge_in_hse06_ev": -0.07, "below_conduction_edge_in_hse06_ev": 5.47, "notes_on_hse06": ["Here it lies within the valence band."]}, {"from_charge": "0", "to_charge": "−1", "above_valence_edge_in_hse06_ev": 5.08, "below_conduction_edge_in_hse06_ev": 0.32}, {"from_charge": "−1", "to_charge": "0", "above_valence_edge_in_hse06_ev": 2.32, "below_conduction_edge_in_hse06_ev": 3.08}], "states_in_hse06": [{"charge": "+1", "unpaired_electrons": 1, "carriers": "on or beside the defect", "lowest_of_the_charges_tried_at_fermi_levels": "below 0.78 eV", "formation_energy_in_r2scan_ev": 1.0, "correction_included_in_hse06_ev": 0.06, "bonds_of_the_added_Ce": "O at 2.10, O at 2.10, O at 2.22, O at 2.23, O at 2.31, O at 2.51 Å", "atoms_with_most_spin": [{"atom": "O94", "spin": 0.53, "from_the_added_atom_angstrom": 2.3, "bonds": "Ce at 2.31, La at 2.37, La at 2.46 Å"}, {"atom": "O95", "spin": 0.41, "from_the_added_atom_angstrom": 4.5, "bonds": "Hf at 2.10, La at 2.35, La at 2.61, La at 2.79 Å"}], "unpaired_electrons_tried_in_either_method": [1], "starts": {"HSE06": 3, "r²SCAN": 10}, "largest_force_ev_per_angstrom": 0.034, "relaxed_positions_of_atoms_that_moved_over_0.15_angstrom": {"La21": [9.45, 9.31, 10.45], "La25": [6.1, 0.24, 9.72], "O41": [5.35, 6.4, 2.02], "O46": [6.9, 4.93, 12.71], "O48": [10.05, 9.28, 2.66], "O50": [7.63, 1.84, 12.1], "O58": [6.98, 10.59, 3.13], "O62": [7.87, 7.37, 1.99], "O77": [9.38, 0.66, 2.68], "O94": [7.56, 9.65, -0.31], "Ce110": [8.35, 10.75, 1.55]}}, {"charge": "0", "unpaired_electrons": 0, "lowest_of_the_charges_tried_at_fermi_levels": "above 0.78 eV and below 3.71 eV", "formation_energy_in_r2scan_ev": 1.21, "bonds_of_the_added_Ce": "O at 2.12, O at 2.14, O at 2.15, O at 2.23, O at 2.30, O at 2.49 Å", "unpaired_electrons_tried_in_either_method": [0], "starts": {"HSE06": 1, "r²SCAN": 8}, "largest_force_ev_per_angstrom": 0.014, "relaxed_positions_of_atoms_that_moved_over_0.15_angstrom": {"La25": [6.17, 0.07, 9.79], "O41": [5.31, 6.38, 1.92], "O46": [6.88, 4.92, 12.67], "O48": [10.06, 9.26, 2.67], "O50": [7.64, 1.9, 12.2], "O58": [7.05, 10.56, 3.28], "O62": [7.84, 7.24, 2.04], "O94": [7.59, 9.74, -0.06]}}, {"charge": "−1", "unpaired_electrons": 1, "carriers": "on or beside the defect", "lowest_of_the_charges_tried_at_fermi_levels": "above 3.71 eV", "formation_energy_in_r2scan_ev": 4.48, "correction_included_in_hse06_ev": 0.08, "bonds_of_the_added_Ce": "O at 2.23, O at 2.23, O at 2.30, O at 2.31, O at 2.57, O at 2.61 Å", "atoms_with_most_spin": [{"atom": "Ce110", "spin": 0.99}], "unpaired_electrons_tried_in_either_method": [1], "starts": {"HSE06": 1, "r²SCAN": 8}, "largest_force_ev_per_angstrom": 0.041, "relaxed_positions_of_atoms_that_moved_over_0.15_angstrom": {"Hf19": [7.09, 6.45, 0.43], "La20": [6.8, 9.95, 6.82], "La21": [9.29, 9.37, 10.44], "La25": [6.16, 0.08, 9.76], "O41": [5.32, 6.42, 1.94], "O46": [6.85, 4.98, 12.68], "O48": [10.1, 9.22, 2.67], "O50": [7.6, 1.98, 12.35], "O58": [7.26, 10.45, 3.65], "O62": [7.86, 7.3, 2.03], "O71": [5.03, 9.37, 5.17], "O77": [9.67, 0.72, 2.99], "O94": [7.55, 9.7, -0.23], "O95": [7.42, 9.16, 9.01], "Ce110": [8.3, 10.71, 1.62]}}]}